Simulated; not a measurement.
{"formula": "RbAu(SeO4)2", "space_group": "C2/m", "property": "spin–orbit splittings at the band edges", "method": {"name": "r²SCAN with spin–orbit coupling", "program": "dft", "known_error": "In our tests on 11 semiconductors with no atom heavier than tellurium, r²SCAN's split-off energies were typically 5% under the measured ones (in Carrier and Wei, arXiv:cond-mat/0403409), while its gaps are usually too narrow, and its spin splittings have had only one test against measurement (Sakano et al., arXiv:1205.3005)."}, "notes": ["The bands, and so the gap, were made self-consistent with spin–orbit coupling, with no atom moved.", "The crystal has an inversion, which with time reversal keeps every level twofold, so no band's spins are split.", "Coordinates of k are in the reciprocal axes of the conventional cell.", "The remaining notes are on the crystal's structure and ground state.", "In our tests on compounds of Rh, Ir, Pd, Pt or Au with oxygen or a halogen, the gap in r²SCAN was typically 30 to 50% narrower than HSE06's, which may itself be too wide."], "structure": {"cell": {"a": 10.772, "b": 5.27, "c": 7.485, "beta": 116.6}, "sites": [["Rb", "2a", 0, 0, 0], ["Au", "2d", 0, 0.5, 0.5], ["Se", "4i", 0.1991, 0, 0.6552], ["O", "4i", 0.1739, 0, 0.4264], ["O", "4i", 0.3557, 0, 0.8302], ["O", "8j", 0.117, 0.2486, 0.7062]], "relaxed_in": "r²SCAN", "starting_structure": "a measured one from the Crystallography Open Database"}, "values": {"r²SCAN_gap_without_the_coupling_eV": 1.88, "r²SCAN_gap_with_the_coupling_eV": 1.93, "valence_top_at": "zone-boundary point k = (0.5, 0.5, 0)", "conduction_bottom_at": "near k = (0, 0.5, 0.46)", "valence_spin_splitting_meV": 0, "valence_spin_splitting_coefficient_α_eV_Å": 0, "conduction_spin_splitting_meV": 0, "conduction_spin_splitting_coefficient_α_eV_Å": 0}, "ground_state": {"method": "r²SCAN", "program": "dft", "energy_above_hull_meV_per_atom": 0, "magnetic_order": "none"}, "notes_on_the_results": {"notes": ["Without the coupling, neither edge is a threefold level that lies clear of the other bands, so no split-off energy is given."]}, "run_times": {"this_property": ["r²SCAN+SOC single point with band energies (12 atoms, 60 k-points, with a search for the band edges over many further k-points): 14 s on 16 vCPUs (AMD EPYC)."]}}